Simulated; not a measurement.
{"formula": "MnRuPdGa", "space_group": "F-43m", "property": "relaxed structure and formation energy", "method": {"name": "r²SCAN", "program": "dft", "known_error": "On magnetic metals in our tests, it missed measured formation enthalpies by 0.08 eV per atom and volumes by 2% on average. Its competing phases and elements may have used any of our builds. Put on one zero, their energies agreed within 0.13 meV per atom in nine of ten, but about one magnetic run in fifty ended in another state."}, "notes": ["A learned potential took the relaxation's first steps, and DFT finished it. No distortion of lower symmetry was looked for, except any that an order of spins or orbitals brings, so the crystal may be unstable against one.", "The hull is built from a list of measured and predicted phases of these elements, in the same method. Most of those were relaxed by a learned potential and then loosely by DFT, which in a few left the potential's cell as it was.", "In our tests the cohesive energies of 22 transition metals missed by 0.4 eV per atom on average, and a compound carries its elements' errors in proportion.", "The states at the Fermi level are averaged over about 0.1 eV.", "Our list of phases has no other structure of this formula, so none was compared.", "r²SCAN can give a metal moments that are too large, or that the real one lacks, and can choose the wrong order."], "caution": "Some of these results are doubtful; see the notes after them.", "values": {"formation_energy_eV_per_atom": -0.43, "energy_above_hull_meV_per_atom": 43, "cohesive_energy_eV_per_atom": 4.55, "band_gap_eV": 0.0, "states_at_fermi_level_per_eV_per_atom": 0.54, "unenhanced_sommerfeld_coefficient_mJ_per_K2_per_mol_of_atoms": 1.28, "density_g_per_cm3": 9.89, "volume_Å3_per_atom": 13.94, "magnetic_order": "antiferromagnetic", "kind_of_order_is_decided_in_this_method": true, "net_moment_μB_per_formula_unit": 0.0, "dimensions_of_bonding": 3, "is_polar": false, "nearest_neighbours_Å": {"Mn–Pd": 2.63, "Mn–Ru": 2.63, "Ru–Ga": 2.63}, "neighbours": {"Mn": "4 Ru at 2.63 Å, 4 Pd at 2.63 Å and 6 Ga at 3.03 Å", "Ru": "4 Mn at 2.63 Å, 4 Ga at 2.63 Å and 6 Pd at 3.03 Å", "Pd": "4 Mn at 2.63 Å, 4 Ga at 2.63 Å and 6 Ru at 3.03 Å", "Ga": "4 Ru at 2.63 Å, 4 Pd at 2.63 Å and 6 Mn at 3.03 Å"}, "lowest_mixture_of_other_formulas": [{"formula": "MnPd", "space_group": "P4/mmm", "share_of_atoms": 0.375, "formation_energy_eV_per_atom": -0.544, "structure_is_from": "the Materials Project"}, {"formula": "Ru2PdGa3", "space_group": "Cmmm", "share_of_atoms": 0.375, "formation_energy_eV_per_atom": -0.494, "structure_is_by_analogy": true}, {"formula": "Ru2MnGa", "space_group": "Fm-3m", "share_of_atoms": 0.25, "formation_energy_eV_per_atom": -0.337, "structure_is_from": "the Materials Project"}], "energy_above_that_mixture_meV_per_atom": 43}, "structure": {"cell": {"a": 6.064}, "sites": [["Mn", "4a", 0, 0, 0], ["Ru", "4c", 0.25, 0.25, 0.25], ["Pd", "4d", 0.75, 0.75, 0.75], ["Ga", "4b", 0.5, 0.5, 0.5]], "relaxed_in": "r²SCAN", "before_relaxation": {"source": "a calculated one from the Alexandria database", "space_group": "F-43m", "cell": {"a": 6.099}, "sites": [["Mn", "4a", 0, 0, 0], ["Ru", "4c", 0.25, 0.25, 0.25], ["Pd", "4d", 0.75, 0.75, 0.75], ["Ga", "4b", 0.5, 0.5, 0.5]]}}, "notes_on_the_results": {"notes": ["The formation energy is relative to antiferromagnetic δ-Mn (lower in r²SCAN than its usual form), hcp Ru, fcc Pd (ferromagnetic in r²SCAN, unlike the real metal; the moments lower that metal by about 10 meV per Pd atom) and α-Ga.", "In its magnetic order, a distortion shifts atoms by up to 0.01 Å, which is averaged out in the structure that is given."]}, "run_times": {"relaxation_and_ground_state": ["The learned potential PET-OMat, first guess at the structure, which DFT may not use (4 atoms): 10 s on 4 vCPUs (AMD EPYC).", "r²SCAN single point, 6 runs (spin-polarised): from 7 s (4 atoms, 6×6×6 k-mesh) to 28 s (16 atoms, 128 k-points, light settings) on 4 vCPUs (AMD EPYC), summing to 79 s.", "r²SCAN single point (8 atoms, 2,048 k-points, spin-polarised): 18 s on 16 vCPUs (AMD EPYC).", "r²SCAN relaxation (4 atoms, 9×9×9 k-mesh, spin-polarised, 4 steps): 12 s on 4 vCPUs (AMD EPYC).", "r²SCAN relaxation, 2 runs (spin-polarised): 9 s (8 atoms, 392 k-points, 4 steps) and 11 s (4 atoms, 16×16×16 k-mesh, 2 steps) on 16 vCPUs (AMD EPYC).", "r²SCAN single point with band energies (8 atoms, 2,048 k-points, bands at 213 k-points, spin-polarised): 33 s on 16 vCPUs (AMD EPYC).", "Together these used 26 vCPU-minutes."]}}